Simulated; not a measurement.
{"formula": "Cs2AgRuCl6", "space_group": "Fm-3m", "property": "effective masses", "method": {"name": "r²SCAN+rVV10 without spin–orbit coupling or phonons, as the bare bands' conductivity masses, averaged over each edge's carriers at 300 K", "program": "The DFT code and BoltzTraP2 26.3.1"}, "notes": ["The distance to the next band is the least at one k-point, among the states within 0.1 eV of the edge.", "The masses are averaged over magnetic domains.", "The moments are held in their order, which a real crystal may have lost at 300 K. Another order, even of nearly the same energy, can halve or double a heavy mass.", "The remaining notes are on the crystal's structure and ground state.", "Without a U, the gap in r²SCAN+rVV10 of a compound with moments on an open d shell can be several times too narrow.", "r²SCAN+rVV10 can choose the wrong magnetic order, or give one to a crystal that really has none."], "caution": "Some of these results are doubtful; see the notes after them.", "structure": {"cell": {"a": 10.142}, "sites": [["Cs", "8c", 0.25, 0.25, 0.25], ["Ag", "4a", 0, 0, 0], ["Ru", "4b", 0.5, 0.5, 0.5], ["Cl", "24e", 0.2644, 0, 0]], "relaxed_in": "r²SCAN+rVV10", "starting_structure": "a calculated one from the Alexandria database"}, "values": {"electron_mass_mₑ": 12, "electron_density_of_states_mass_mₑ": 7.0, "effective_density_of_conduction_states_at_300_K_per_cm3": 4.6e+20, "distance_to_the_next_conduction_band_of_its_spin_eV": 0.11, "hole_mass_mₑ": 10, "hole_density_of_states_mass_mₑ": 11, "effective_density_of_valence_states_at_300_K_per_cm3": 9.5e+20, "distance_to_the_next_valence_band_of_its_spin_eV": 0.0}, "ground_state": {"method": "r²SCAN+rVV10", "program": "dft", "energy_above_hull_meV_per_atom": 3, "magnetic_order": "antiferromagnetic"}, "notes_on_the_results": {"notes": ["HSE06 puts a band edge in another valley, so the masses may differ from these.", "The gap of these bands, 0.61 eV, is well under HSE06's, 2.10, so their edges may be other states than the real ones, or have other shapes.", "The magnetic cell is twice as large as the crystal's primitive cell. That folds the bands, so the next band can be the same one, brought from another wavevector.", "The remaining notes are on the crystal's structure and ground state.", "The ground state leaves out spin–orbit coupling, which is strong on Ru, and can change or remove the moments, and with them the order and any gap."], "on_the_method": {"known_error": "We have no test on magnets or on bands as narrow as its electrons' and holes', whose masses depend strongly on the functional, and whose real carriers often hop as small polarons."}}, "run_times": {"this_property": ["r²SCAN+rVV10 single point with band energies, 5 runs (20 atoms, 108 k-points, spin-polarised): from 33 s (bands at 16 k-points) to 3.2 min (bands at 320 k-points) on 16 vCPUs (Intel Xeon), summing to 8.7 min.", "BoltzTraP2, band interpolation and Boltzmann transport (20 atoms, 12 bands, 150 irreducible k-points): 4 s on 4 vCPUs (AMD EPYC).", "Together these used 2.3 vCPU-hours."]}}